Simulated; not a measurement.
{"material": "amorphous La₀.₆Ga₀.₄O₁.₅ on GaN", "family": "amorphous insulators on GaN and silicon carbide", "design": {"channel": "GaN", "host": "La", "guest": "Ga", "share": 0.4, "nitrogen": 0}, "what": "one cell of amorphous La₀.₆Ga₀.₄O₁.₅", "formula": "Ga16La24O60", "method": "Quenched from the melt with the learned potential PET-MAD, which also gave the vibrations, and relaxed with its cell in r²SCAN (our DFT code). The gap with vibrations is from one snapshot, so its difference from the gap at rest is noisy. A gap is at Γ. It passes over one filled level for every 20 anions, and up to as many empty ones that are spread over fewer than ten atoms. The optical permittivity is from r²SCAN in VASP.", "check_against_measurements": {"summary": "Barriers for holes were compared with 18 photoemission values from three groups, mostly of simple oxides on GaN. A change of insulator within one group's values was 0.63 eV off, against 1.03 eV for predicting no change, but among the metal oxides alone it was hardly better than predicting no change. Barriers for electrons failed the same check (1.6 eV off, no better than no change), and oxynitrides, the interface's own dipole and the other properties are unchecked.", "properties": {"barrier for holes": {"bar": "missed, with an error in a change of 0.63 eV, where 0.5 was allowed and predicting no change gives 1.03", "least_change_taken_as_resolved": "0.65 eV"}}, "failed": {"barrier for electrons": "an error in a change of 1.63 eV, against a bar of 0.50 and 1.60 for predicting no change"}}, "known_limit": "Against 12 measured cases on GaN and SiC, ten of this method's conduction edges were within about 0.8 eV, as often high as low. MgO's was about 3 eV too low, and that of an oxide of Al and Ti 1.5 eV too high. So a change in the barrier for electrons between insulators was no better than predicting none.", "caveats": ["By our own rule, a cell is partly crystallised if its cations' strongest Bragg peak is over half a perfect crystal's. Glassy ones have 0.15 to 0.4 of it, and some lie between.", "The hybrid's gaps of these glasses can miss those of real films by about 2 eV either way. Silica's is 9.9 eV against a measured 8.9 (Afanas'ev and Stesmans, 2000), and MgO's barriers on GaN are 2.3 eV for holes and 0.1 for electrons, against a measured 1.2 and 2.8 (Supardan and colleagues, 2019)."], "quench_ps": 14.1, "partly_crystallised": false, "density_g_cm3": 5.426, "optical_permittivity_zz": 3.667, "gap_ev": {"r2scan": 3.617, "hse06": 4.644, "dielectric_dependent_pbe0": 5.582, "dielectric_dependent_pbe0_with_vibrations": 5.246}, "cations": {"Ga": {"anions_around": 4.125, "median_bond_angstrom": 1.865}, "La": {"anions_around": 6.208, "median_bond_angstrom": 2.466}}, "largest_force_left_ev_angstrom": 0.047, "structure_from_learned_potential": {"lattice_angstrom": [[11.876, 0.0, 0.0], [0.0, 11.876, 0.0], [0.0, 0.0, 11.876]], "sites_fractional": [["La", 0.0252, 0.5068, 0.7917], ["La", 0.8652, 0.4081, 0.0436], ["O", 0.0837, 0.6337, 0.2932], ["Ga", 0.884, 0.3516, 0.4008], ["Ga", 0.7136, 0.153, 0.0232], ["O", 0.0738, 0.052, 0.846], ["La", 0.2803, 0.0357, 0.8527], ["Ga", 0.3693, 0.8674, 0.6428], ["O", 0.6881, 0.4649, 0.9843], ["O", 0.0051, 0.1288, 0.1477], ["La", 0.561, 0.6907, 0.509], ["O", 0.7357, 0.4017, 0.3662], ["La", 0.1734, 0.7112, 0.1289], ["Ga", 0.2977, 0.9485, 0.0935], ["O", 0.8693, 0.5881, 0.6974], ["O", 0.0168, 0.8433, 0.6362], ["O", 0.8644, 0.369, 0.5583], ["La", 0.0175, 0.9784, 0.0148], ["O", 0.4402, 0.415, 0.9858], ["O", 0.3743, 0.7382, 0.5644], ["Ga", 0.0567, 0.19, 0.7768], ["La", 0.5766, 0.0155, 0.6071], ["La", 0.2267, 0.4404, 0.0184], ["O", 0.9928, 0.1417, 0.6427], ["O", 0.858, 0.1977, 0.3705], ["O", 0.8601, 0.5258, 0.203], ["O", 0.1145, 0.9055, 0.1877], ["O", 0.0192, 0.3819, 0.3393], ["La", 0.7397, 0.8805, 0.3742], ["O", 0.1453, 0.6051, 0.9243], ["La", 0.3843, 0.4402, 0.2903], ["O", 0.4498, 0.6068, 0.7672], ["Ga", 0.5552, 0.4997, 0.0513], ["O", 0.7882, 0.0108, 0.2291], ["Ga", 0.0136, 0.5058, 0.2467], ["La", 0.5192, 0.7141, 0.2001], ["La", 0.834, 0.8532, 0.7103], ["La", 0.1725, 0.1678, 0.2303], ["O", 0.341, 0.8156, 0.174], ["Ga", 0.7657, 0.5516, 0.3222], ["O", 0.7255, 0.7552, 0.8652], ["O", 0.1695, 0.8396, 0.4304], ["La", 0.036, 0.7035, 0.4842], ["La", 0.3458, 0.9179, 0.3633], ["Ga", 0.5777, 0.2513, 0.7953], ["La", 0.5383, 0.8247, 0.9238], ["O", 0.2994, 0.3059, 0.1634], ["O", 0.5424, 0.5049, 0.2034], ["O", 0.6169, 0.2114, 0.6481], ["O", 0.0546, 0.4482, 0.1066], ["O", 0.4979, 0.2955, 0.3667], ["O", 0.521, 0.8329, 0.368], ["O", 0.2877, 0.4195, 0.8075], ["O", 0.8697, 0.5875, 0.441], ["O", 0.015, 0.3205, 0.8462], ["O", 0.5579, 0.4037, 0.7688], ["O", 0.9583, 0.8168, 0.8742], ["La", 0.8166, 0.1685, 0.5836], ["Ga", 0.3227, 0.2853, 0.7289], ["O", 0.2086, 0.1841, 0.7217], ["O", 0.8825, 0.5767, 0.9261], ["La", 0.316, 0.5569, 0.6237], ["O", 0.3697, 0.3559, 0.6026], ["O", 0.7938, 0.0241, 0.9931], ["O", 0.5893, 0.1471, 0.1186], ["O", 0.7586, 0.0215, 0.6895], ["La", 0.129, 0.7675, 0.8054], ["La", 0.5528, 0.3759, 0.5408], ["O", 0.2225, 0.0937, 0.0376], ["O", 0.6241, 0.8521, 0.1078], ["O", 0.7935, 0.2387, 0.1346], ["O", 0.4811, 0.8966, 0.7469], ["O", 0.4415, 0.5315, 0.4625], ["O", 0.3408, 0.0532, 0.2168], ["O", 0.9358, 0.8686, 0.396], ["O", 0.1236, 0.0574, 0.3882], ["O", 0.2965, 0.5617, 0.1521], ["O", 0.4269, 0.2022, 0.8225], ["Ga", 0.8781, 0.1397, 0.2257], ["La", 0.6925, 0.5627, 0.8121], ["O", 0.6918, 0.8328, 0.5619], ["O", 0.6729, 0.0646, 0.4456], ["O", 0.3754, 0.9911, 0.5459], ["O", 0.1295, 0.611, 0.653], ["Ga", 0.7606, 0.9189, 0.1013], ["O", 0.6736, 0.6728, 0.3327], ["Ga", 0.8179, 0.5191, 0.5694], ["Ga", 0.0682, 0.9187, 0.3333], ["La", 0.6462, 0.2041, 0.2998], ["Ga", 0.8579, 0.7281, 0.9564], ["O", 0.2011, 0.8679, 0.9743], ["O", 0.6882, 0.228, 0.8947], ["O", 0.8707, 0.8098, 0.0871], ["O", 0.6657, 0.5371, 0.5967], ["Ga", 0.4356, 0.4719, 0.8404], ["O", 0.2375, 0.9004, 0.7152], ["O", 0.4181, 0.9796, 0.9895], ["La", 0.1228, 0.0044, 0.5806], ["La", 0.417, 0.1818, 0.0578], ["O", 0.5316, 0.6486, 0.0039]]}, "structure_after_r2scan": {"lattice_angstrom": [[12.057, 0.117, -0.086], [0.117, 11.564, -0.282], [-0.086, -0.282, 11.882]], "sites_fractional": [["La", 0.0252, 0.5101, 0.7915], ["La", 0.8855, 0.3895, 0.0403], ["O", 0.0933, 0.6275, 0.2926], ["Ga", 0.8947, 0.3499, 0.4072], ["Ga", 0.6991, 0.1487, 0.0344], ["O", 0.0666, 0.0529, 0.8456], ["La", 0.2687, 0.0549, 0.8539], ["Ga", 0.3735, 0.8744, 0.6376], ["O", 0.7028, 0.4211, 0.973], ["O", 0.0006, 0.1385, 0.1417], ["La", 0.5635, 0.6937, 0.4988], ["O", 0.7499, 0.4056, 0.369], ["La", 0.1723, 0.7076, 0.1249], ["Ga", 0.298, 0.9458, 0.0865], ["O", 0.8722, 0.6003, 0.7004], ["O", 0.0209, 0.8451, 0.6363], ["O", 0.8741, 0.377, 0.5637], ["La", 0.011, 0.9756, 0.0138], ["O", 0.4417, 0.399, 0.9852], ["O", 0.3784, 0.7389, 0.5573], ["Ga", 0.0431, 0.1931, 0.781], ["La", 0.5837, 0.0205, 0.6155], ["La", 0.2349, 0.4265, 0.0191], ["O", 0.9872, 0.1435, 0.6418], ["O", 0.8653, 0.1937, 0.3715], ["O", 0.8756, 0.5174, 0.2047], ["O", 0.1063, 0.905, 0.184], ["O", 0.0293, 0.3784, 0.3514], ["La", 0.7532, 0.8794, 0.3749], ["O", 0.1346, 0.607, 0.935], ["La", 0.3999, 0.446, 0.2851], ["O", 0.4003, 0.6505, 0.7969], ["Ga", 0.5736, 0.4642, 0.042], ["O", 0.791, 0.006, 0.2261], ["Ga", 0.0253, 0.4937, 0.2502], ["La", 0.5249, 0.7123, 0.1862], ["La", 0.8369, 0.8452, 0.7077], ["La", 0.1705, 0.1816, 0.2271], ["O", 0.3428, 0.8102, 0.1619], ["Ga", 0.7777, 0.5533, 0.3187], ["O", 0.7253, 0.749, 0.8617], ["O", 0.1714, 0.8435, 0.4265], ["La", 0.0448, 0.702, 0.4812], ["La", 0.3437, 0.9206, 0.359], ["Ga", 0.5516, 0.2669, 0.8069], ["La", 0.5218, 0.8085, 0.9037], ["O", 0.3105, 0.3076, 0.1715], ["O", 0.5588, 0.4985, 0.1913], ["O", 0.6213, 0.2248, 0.6701], ["O", 0.0709, 0.4175, 0.1173], ["O", 0.5039, 0.2994, 0.3712], ["O", 0.5123, 0.8228, 0.3548], ["O", 0.2869, 0.4406, 0.8147], ["O", 0.8684, 0.6031, 0.4472], ["O", 0.9901, 0.3241, 0.8562], ["O", 0.5364, 0.4253, 0.7757], ["O", 0.9604, 0.8066, 0.8699], ["La", 0.8134, 0.1741, 0.5865], ["Ga", 0.3097, 0.3014, 0.7297], ["O", 0.1902, 0.2054, 0.7297], ["O", 0.8813, 0.5653, 0.9301], ["La", 0.3176, 0.5653, 0.6303], ["O", 0.3573, 0.3598, 0.6008], ["O", 0.7879, 0.0242, 0.9915], ["O", 0.5906, 0.127, 0.1437], ["O", 0.7666, 0.0245, 0.6906], ["La", 0.1373, 0.7721, 0.8032], ["La", 0.5423, 0.3758, 0.5511], ["O", 0.2234, 0.115, 0.0342], ["O", 0.6234, 0.84, 0.0884], ["O", 0.7871, 0.2394, 0.1365], ["O", 0.4958, 0.8891, 0.7336], ["O", 0.4475, 0.5302, 0.4664], ["O", 0.3324, 0.0498, 0.2123], ["O", 0.9435, 0.8791, 0.3997], ["O", 0.1298, 0.0663, 0.3852], ["O", 0.3056, 0.5609, 0.1435], ["O", 0.4083, 0.2045, 0.8062], ["Ga", 0.8778, 0.1376, 0.2226], ["La", 0.704, 0.5485, 0.8187], ["O", 0.6951, 0.8346, 0.555], ["O", 0.6789, 0.0699, 0.4534], ["O", 0.3873, 0.9958, 0.543], ["O", 0.1318, 0.6115, 0.6521], ["Ga", 0.7544, 0.9146, 0.0935], ["O", 0.6819, 0.6768, 0.3211], ["Ga", 0.817, 0.5287, 0.5701], ["Ga", 0.0704, 0.9253, 0.331], ["La", 0.6562, 0.208, 0.3093], ["Ga", 0.8595, 0.724, 0.95], ["O", 0.1959, 0.8741, 0.9748], ["O", 0.5994, 0.1965, 0.9312], ["O", 0.8717, 0.81, 0.0817], ["O", 0.6666, 0.5387, 0.6032], ["Ga", 0.4314, 0.5114, 0.8664], ["O", 0.2438, 0.9076, 0.7113], ["O", 0.4108, 0.9723, 0.9795], ["La", 0.119, 0.0075, 0.5776], ["La", 0.4299, 0.1756, 0.0612], ["O", 0.543, 0.6043, 0.9653]]}, "run_times": ["r²SCAN and HSE06 on the channel's crystal in our DFT code (4 atoms): 11 s on 16 vCPUs (Intel Xeon).", "melt, quench and vibrations of the glass with PET-MAD, 6 runs (100 atoms): 925 to 2,149 s each on 4 vCPUs (AMD EPYC, Intel Xeon).", "r²SCAN relaxation of the glass in our DFT code, 6 runs (100 atoms): 144 to 600 s each on 16 vCPUs (AMD EPYC).", "levels of the glass in our DFT code, once with HSE06 and twice with dielectric-dependent PBE0, 6 runs (100 atoms): 343 to 1,923 s each on 16 vCPUs (AMD EPYC, Intel Xeon).", "melt and quench of the insulator on the channel with PET-MAD, 10 runs (282 atoms): 697 to 1,788 s each on 16 vCPUs (AMD EPYC, Intel Xeon).", "r²SCAN relaxation of the stack in our DFT code, 10 runs (372 atoms): 405 to 843 s each on 16 vCPUs (AMD EPYC, Intel Xeon)."]}